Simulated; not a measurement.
{"formula": "Ca3SiO", "space_group": "Imma", "property": "point defect", "of": {"defect": "Ho on Ca's site", "site": ["Ca", "4e", 0, 0.25, 0.0361]}, "method": {"name": "HSE06 supercell at one k-point, with the atoms held where r²SCAN left them after a search in PBEsol, and corrected for its size, with the 4f electrons of Ho held in the core, as many as Ho³⁺ has", "program": "VASP 6.6.1, with our DFT code for the band gap and the permittivities, and pydefect 0.10.1 for the correction", "known_error": "This sort of defect wasn't checked systematically, but donors' levels deeper than 0.1 eV were 0.3 eV from measured ones on average, and anion vacancies' 0.5 eV; any level at which the 4f shell of Ho gains or loses an electron is missing, and so is any charge that needs one."}, "notes": ["Charges from +1 to −1 were calculated, in a supercell of 60 atoms whose images lie 11.5 Å apart. There, at one mean-value k-point, away from Γ, VASP relaxed eight defect structures with PBEsol, and then, with r²SCAN, the best at each charge that the defect held. A relaxation stops, often at its first step in the second functional, once it is predicted to gain under 4 meV more in the first or 8 meV in the second, and that gain is counted. One that runs out of steps may have up to 50 meV left. The size correction (after Kumagai and Oba) uses a static permittivity of 28 to 32 by axis, from our DFT code's perturbation theory with r²SCAN. That functional gives this crystal a direct gap of only 0.30 eV, so the permittivity is a rough one, from a coarse k-mesh that avoids the points of high symmetry. Of two sites it is on the one that is lowest at a charge of +1, by 0.05 eV in PBEsol. Its other charges were started only there, and on another site its levels may differ.", "Only the nearest neighbours are listed, so longer bonds may be left out.", "A shallow level's depth isn't the hybrid's own, since the model takes its mass and permittivity from the study in r²SCAN.", "The remaining notes are on the crystal's structure and ground state.", "A measured crystal that otherwise matches it is reported with a distortion to a lower symmetry, which the calculated one lacks."], "caution": "Some of these results are doubtful; see the notes after them.", "structure": {"cell": {"a": 6.636, "b": 9.387, "c": 6.659}, "sites": [["Ca", "4e", 0, 0.25, 0.0361], ["Ca", "8g", 0.25, 0.5184, 0.25], ["Si", "4e", 0, 0.25, 0.501], ["O", "4a", 0, 0, 0]], "relaxed_in": "r²SCAN", "starting_structure": "a calculated one from the Materials Project"}, "values": {"host_band_gap_eV": 0.59, "stable_charges": [1, 0], "transition_levels": [{"charges": "+1/0", "above_valence_band_eV": 0.59, "below_conduction_band_eV": 0.0, "kind": "shallow donor"}]}, "ground_state": {"method": "r²SCAN", "program": "our DFT code", "energy_above_hull_meV_per_atom": 0, "magnetic_order": "none"}, "notes_on_the_results": {"notes": ["VASP then ran HSE06 on two of the defect's structures and on the perfect cell, with the atoms held. Those are the states that were stable in r²SCAN or might become so, and the hybrid hasn't tested any other charge. The valence-band top is the perfect cell's highest level, moved by r²SCAN's step from its k-point to the true top, and the gap of 0.6 eV is HSE06's by our DFT code.", "As the Fermi level rises through the gap, the defect's charge goes from +1 to 0. (+1/0) is shallow: no deeper state of its electron was found, and a hydrogen-like model with a calculated band mass of 0.17 free-electron masses binds it by under 0.01 eV. No negative state was found to be stable in the gap.", "Counting from the valence-band top, the study from r²SCAN's energies, in the same gap, has (+1/0) shallow, under 0.01 eV from the conduction-band bottom by a hydrogen-like model.", "At a charge of +1, it has 2 O at 2.28 Å and 3 Si at 2.94 to 3.25 Å, where Ca had 2 O at 2.36 Å and 3 Si at 3.10 to 3.33 Å.", "In HSE06 some of the charge is in a band at a charge of 0, so that state is left out.", "The 4f electrons of Ho are held in the core, so any band edge, level or trapping that they would bring is left out. At a charge of −1 the extra electrons spread widely from each of the search's usual starting structures that settled in PBEsol, whose conduction band lies too low. So three distorted starting structures were relaxed again at a k-point where that band lies 0.37 eV higher. None gave a settled structure with those electrons localised in the gap. A DX centre isn't ruled out.", "These further numbers aren't settled. A state at a charge of 0 isn't counted, since some of the charge is in a band. If it is counted, then by HSE06's own states, at +1 and 0, (+1/0) lies 0.31 eV inside the conduction band. The energy of so spread an electron depends on the cell. At its one k-point, the perfect crystal's lowest empty level lies 0.50 eV above the conduction-band bottom, and the electron gains up to 0.11 eV by exchange with itself.", "The remaining notes are on the crystal's structure and ground state.", "In r²SCAN, a gap as narrow as this crystal's is often half the real one, or less."]}, "run_times": {"this_property": ["Our DFT code, r²SCAN single point (10 atoms, 48 k-points): 4 s on 4 vCPUs (AMD EPYC).", "Our DFT code, HSE06 single point (10 atoms, 4×4×4 k-mesh): 19 s on 16 vCPUs (AMD EPYC).", "Our DFT code, r²SCAN single point with band energies (10 atoms, 108 k-points, bands at 4 k-points): 10 s on 4 vCPUs (AMD EPYC).", "Our DFT code, r²SCAN DFPT permittivity and Born charges with their ground state (10 atoms, 48 k-points): 64 s on 16 vCPUs (AMD EPYC).", "Our DFT code, r²SCAN DFPT Γ-point phonons with their ground state (10 atoms, 48 k-points): 5.3 min on 16 vCPUs (AMD EPYC).", "pydefect, finite-size charge corrections, 8 runs: 1 to 2 s each on 4 vCPUs (AMD EPYC), summing to 14 s.", "Its runs, timed or not, include those on the perfect crystal, and the semilocal search for the defect's structures."]}}